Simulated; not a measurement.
{"formula": "NiCoFeF6", "space_group": "P4_2nm", "property": "band gap and magnetic moments under pressure", "method": {"name": "r²SCAN+U (U = 2.4 eV on Ni, 2.3 eV on Co and 2.5 eV on Fe), from cells of slightly less and more volume with the shape and atoms relaxed, at 0 K", "program": "dft", "known_error": "In our tests of r²SCAN on nine mostly stiff crystals without moments, the gap's dE/d ln V was on average 1.0 eV from the measured one and its dE/dP 7 meV per GPa, though a soft crystal's error per GPa can be many times that, and those tests say nothing of a magnet's slopes."}, "notes": ["The remaining notes are on the crystal's structure and ground state.", "In our tests on five chlorides and bromides, the gap in r²SCAN with a U was up to 1.5 eV too narrow. We have tested no fluoride, whose gap may be several eV too narrow.", "r²SCAN+U can choose the wrong magnetic order, or give one to a crystal that really has none."], "caution": "Some of these results are doubtful; see the notes after them.", "values": {"gap_slope_with_pressure_meV_per_GPa": -7.0, "gap_slope_with_log_volume_eV": 0.82, "least_direct_gap_slope_with_log_volume_eV": 0.82, "log_moment_slope_with_log_volume": 0.06, "hydrostatic_bulk_modulus_GPa": 117}, "structure": {"cell": {"a": 4.689, "c": 9.555}, "sites": [["Ni", "2a", 0, 0, 0], ["Co", "2a", 0, 0, 0.334], ["Fe", "2a", 0, 0, 0.6667], ["F", "4c", 0.1951, 0.1951, 0.1642], ["F", "4c", 0.1971, 0.1971, 0.839], ["F", "4c", 0.2001, 0.2001, 0.4974]], "relaxed_in": "r²SCAN+U (U = 2.4 eV on Ni, 2.3 eV on Co and 2.5 eV on Fe)", "starting_structure": "a calculated one from the Alexandria database"}, "ground_state": {"method": "r²SCAN+U", "program": "dft", "energy_above_hull_meV_per_atom": 3, "band_gap_eV": 2.68, "magnetic_order": "antiferromagnetic"}, "notes_on_the_results": {"notes": ["With 2% less and more volume (steps of 0.02 in ln V), and the shape and atoms relaxed, in the same magnetic order, the pressure changes by +2.44 and −2.23 GPa, which is a bulk modulus of 117 GPa. Each 1% of volume changes a by 0.40% and c by 0.20%.", "The r²SCAN+U gap changes by −17 meV when squeezed and by +16 meV when stretched, so dE/d ln V is 0.82 eV and dE/dP is −7.0 meV per GPa.", "The gap stays direct, so the least direct gap has nearly the same slope.", "The integral of the spin density's size, which is 0.97 μB per atom, changes by −0.12% when squeezed and by +0.12% when stretched, so d ln m/d ln V is 0.06.", "A slope of under 1 eV in the volume is within the method's error, so even its sign is unsure."]}, "run_times": {"this_property": ["r²SCAN+U relaxation in a fixed cell, 5 runs (18 atoms, 192 k-points, spin-polarised): from 15 s (1 step) to 65 s (3 steps) on 16 vCPUs, summing to 3.8 min.", "r²SCAN+U single point with band energies, 3 runs (18 atoms, 192 k-points, bands at 43 k-points, spin-polarised): 40 to 97 s each on 16 vCPUs (Intel Xeon), summing to 3.0 min.", "Together these used 1.8 vCPU-hours."]}}